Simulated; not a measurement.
{"film": "amorphous InGaZnO₄ (cooled at 270 K/ps)", "defect": "one added H", "method": "Plane-wave PAW DFT in VASP 6.6.1, with the potentials In_d, Ga_d_GW, Zn, O and H, at 450 eV, in a periodic amorphous cell of about 72 metal atoms, made self-consistent at the one k-point (¼, ¼, ¼). Each run begins with a rough one in PBEsol, which in a charged cell gives a BRMIX warning, as it starts from neutral atoms. Every run is a single point at a structure that r²SCAN relaxed in our DFT code, in a cell that a learned potential had quenched. A defect's structure is a minimum from a search about one site. It needn't be the lowest there, nor its charge the stable one. The cell has one defect for about 100 O, and a uniform background cancels any charge. Its O are matched to the perfect film's by the least movement, which also names any vacant site, and a distance from the defect is from the nearest of that site and its H. The O K edge is the absorption of X-rays by one O's 1s electron, in the dipole approximation, as the mean of three polarisations. The cell is made self-consistent, without spin, with a whole 1s electron or half of one taken from that O and from the cell, in the meta-GGA r²SCAN or LAK. With that density held, the empty levels are found at four special k-points. A line's energy is its level, plus the cost in total energy of the whole hole in the same functional, plus one constant for each method, which puts crystalline ZnO's highest peak at 537.6 eV, the median of seven published spectra, which span 1.1 eV. Lines are Gaussians, 1 eV wide at half height, and there are no vibrations or excitations of a second electron. Everything is for 528 to 548 eV. The edge is where the cross-section first reaches 0.25 Mb, the mean energy is weighted by it, and a peak is a maximum that stands out by 3% of the highest. An initial-state shift is the depth of r²SCAN's 1s level with no hole, less the mean in the perfect cell. For that, the levels of the half of the atoms that lie furthest from the defect are aligned with the perfect cell's. The O is the hydroxyl's, or at a vacancy the one within 4 Å whose level the vacancy changes most, up or down. It's compared with the O at the same site of the perfect film. A film's spectrum would be the mean over all its O. The initial-state shifts aren't corrected for the charged defect's periodic images or background. In, Ga and Zn count as bonded to O within 2.65, 2.35 and 2.5 Å, and to H within 2.45, 2.2 and 2.25, and H to O within 1.3.", "film's_making": "The film is modelled by 8 cubic, periodic and stoichiometric cells of 168 atoms, with no surface and no hydrogen of their own. A learned potential cooled each from a melt, at 270 K/ps from 1,900 to 700 K, at no pressure. r²SCAN relaxed the cells to zero pressure, though a cube keeps a shear stress of about 1 GPa, and aged them: it put a vacancy (neutral, and +2) or a proton at each O, or a hydride beside each metal atom, relaxed, undid that and relaxed again, and kept any form that was over 0.04 eV lower with no O–O or metal–metal bond. A wider search can still find lower ones. A sputtered or ALD film isn't made so, and its structure may differ.", "known_errors": "At three sites in r²SCAN with a whole hole, a 3×3×3 mesh in place of the four k-points changed the cross-section by 1% on average, and moved the edge and peaks by at most 0.1 eV, though a faint peak can come or go. No larger cell was tried, and no second code has repeated a spectrum.", "lab_check": "Six measured peaks of crystalline β-Ga₂O₃, In₂O₃ and Mg(OH)₂ were compared with our nearest ones. On the scale that we had fixed beforehand, from the highest peaks of ZnO and MgO, r²SCAN's with a whole hole were 1.0 eV off on average, or 30% of the peaks' spacing, which misses our bar of 15%. That matched different peaks of MgO, so after seeing the spectra we set the scale here on ZnO alone. On it the miss is 0.5 eV (15%) with a whole hole in either functional, which is no fresh test. Half a hole does as well on the oxides, but gives no separate first peak in the hydroxide. The heights weren't checked, and we found no measured spectrum of a film like these or of a defect.", "series": "O K edges: added H atoms in amorphous InGaZnO₄ (cooled at 270 K/ps)", "cell": {"name": "cell 5, site 145", "atoms_with_no_defect": "In24 Ga24 Zn24 O96", "side_Å": 12.91, "film's_density_g/cm³": 5.75}, "charge": "+1", "hydrogen_is": "a hydroxyl", "atoms_within_4_Å_of_the_defect_or_described_below,_by_their_numbers_in_this_cell,_xyz_in_Å": "H 168: 0.00 0.00 0.00; O 166: 0.78 -0.40 -0.44; O 111: -1.47 0.83 0.78; Zn 70: -0.28 2.17 0.45; Ga 46: -2.07 -0.93 0.70; O 139: -0.76 -1.73 1.67; O 119: -2.05 -0.95 -1.19; Zn 51: 0.58 -2.45 0.47; Zn 52: 0.56 -1.25 -2.31; In 6: 2.45 0.85 -0.74; O 127: 1.29 2.69 -0.43; O 96: -0.18 -2.92 -1.43; O 85: 2.39 -2.11 1.29; O 148: 2.49 -0.55 -2.43; O 145: 0.98 1.59 -3.20; Zn 69: -2.43 1.87 2.22; O 161: 3.35 1.32 1.18; O 94: -0.82 3.10 2.10; O 133: -0.68 -0.83 -3.74; Ga 30: -2.13 -2.80 -1.70", "about_this_form": ["A wider search in r²SCAN has since found a lower form at this site and charge."], "O": "atom 166", "is": "a hydroxyl's O", "neighbours_(and_how_many_O_each_metal_has)": "Zn at 2.06 Å (4 O), In at 2.11 Å (5 O), Zn at 2.26 Å (5 O); H at 0.978 Å", "from_the_defect_Å": 0.98, "in_the_perfect_film": "Zn at 2.01 Å (4 O), Zn at 2.03 Å (4 O), Zn at 2.03 Å (4 O), In at 2.06 Å (5 O)", "moved_from_there_Å": 0.29, "initial-state_shift_in_r²SCAN_eV": 0.66, "of_which_the_change_from_the_perfect_film_eV": 0.81, "absorption_in_the_perfect_film": {"cross-section_in_Mb_at_every_0.5_eV_from_528_eV": {"r²SCAN, whole hole": "0.00 0.00 0.00 0.00 0.01 0.04 0.11 0.22 0.41 0.56 0.68 0.72 0.73 0.88 0.88 0.67 0.51 0.51 0.60 0.73 0.84 0.88 0.80 0.76 0.81 0.85 0.81 0.66 0.50 0.37 0.30 0.27 0.28 0.30 0.30 0.34 0.38 0.38 0.35 0.34 0.35", "r²SCAN, half a hole": "0.00 0.00 0.00 0.01 0.03 0.07 0.15 0.29 0.46 0.58 0.66 0.68 0.76 0.88 0.93 0.77 0.58 0.57 0.68 0.79 0.92 0.91 0.84 0.89 1.01 1.16 1.14 0.92 0.68 0.49 0.38 0.36 0.37 0.36 0.39 0.44 0.45 0.42 0.39 0.40 0.40", "LAK, whole hole": "0.00 0.00 0.00 0.00 0.01 0.06 0.13 0.28 0.45 0.58 0.68 0.68 0.72 0.85 0.80 0.61 0.50 0.53 0.61 0.73 0.81 0.83 0.76 0.74 0.78 0.80 0.74 0.60 0.46 0.35 0.29 0.27 0.28 0.30 0.30 0.34 0.38 0.38 0.35 0.34 0.35"}, "peaks_in_eV_(and_Mb)": {"r²SCAN, whole hole": "534.7 (0.92), 538.4 (0.88), 540.6 (0.85), 546.2 (0.39)", "r²SCAN, half a hole": "534.9 (0.94), 538.2 (0.94), 540.7 (1.18), 545.8 (0.46)", "LAK, whole hole": "534.6 (0.86), 538.4 (0.84), 540.5 (0.80), 546.2 (0.39)"}, "edge_eV": {"r²SCAN, whole hole": 531.58, "r²SCAN, half a hole": 531.37, "LAK, whole hole": 531.43}, "mean_energy_eV": {"r²SCAN, whole hole": 538.65, "r²SCAN, half a hole": 538.93, "LAK, whole hole": 538.61}}, "absorption_with_the_defect": {"cross-section_in_Mb_at_every_0.5_eV_from_528_eV": {"r²SCAN, whole hole": "0.00 0.00 0.00 0.00 0.00 0.00 0.00 0.01 0.06 0.14 0.24 0.35 0.45 0.59 0.68 0.78 0.90 1.03 1.09 1.11 1.11 1.04 0.88 0.76 0.75 0.71 0.64 0.65 0.67 0.63 0.52 0.42 0.34 0.31 0.30 0.28 0.28 0.33 0.37 0.41 0.46", "r²SCAN, half a hole": "0.00 0.00 0.00 0.00 0.00 0.00 0.01 0.03 0.08 0.15 0.27 0.37 0.43 0.47 0.54 0.59 0.70 0.84 0.79 0.77 0.94 1.16 1.19 1.11 1.03 0.93 0.90 0.94 1.00 0.91 0.73 0.56 0.45 0.40 0.35 0.33 0.36 0.40 0.44 0.51 0.54", "LAK, whole hole": "0.00 0.00 0.00 0.00 0.00 0.00 0.00 0.02 0.06 0.13 0.23 0.34 0.44 0.60 0.70 0.76 0.88 1.02 1.10 1.13 1.12 1.02 0.85 0.73 0.73 0.69 0.61 0.62 0.64 0.62 0.52 0.42 0.34 0.30 0.30 0.28 0.28 0.33 0.37 0.40 0.46"}, "peaks_in_eV_(and_Mb)": {"r²SCAN, whole hole": "537.8 (1.12)", "r²SCAN, half a hole": "536.6 (0.84), 538.8 (1.20), 542.0 (1.00)", "LAK, whole hole": "537.7 (1.14), 542.1 (0.64)"}, "edge_eV": {"r²SCAN, whole hole": 533.04, "r²SCAN, half a hole": 532.92, "LAK, whole hole": 533.08}, "mean_energy_eV": {"r²SCAN, whole hole": 539.39, "r²SCAN, half a hole": 540.0, "LAK, whole hole": 539.37}}, "change_from_the_perfect_film_eV": {"edge": {"r²SCAN, whole hole": 1.46, "r²SCAN, half a hole": 1.55, "LAK, whole hole": 1.65}, "mean energy": {"r²SCAN, whole hole": 0.74, "r²SCAN, half a hole": 1.07, "LAK, whole hole": 0.76}}, "run_times": ["r²SCAN ground state, with core levels and field gradients, in VASP, 2 runs (168 to 169 atoms): 610 to 704 s each on 16 vCPUs (AMD EPYC, Intel Xeon).", "r²SCAN single point with a core hole, and its absorption at that density, in VASP, 2 runs (168 to 169 atoms): 2,310 to 3,387 s each on 16 vCPUs (AMD EPYC, Intel Xeon).", "r²SCAN single point with half a core hole, and its absorption at that density, in VASP, 2 runs (168 to 169 atoms): 2,927 to 2,980 s each on 16 vCPUs (AMD EPYC).", "LAK single point with a core hole, and its absorption at that density, in VASP, 2 runs (168 to 169 atoms): 1,676 to 2,362 s each on 16 vCPUs (Intel Xeon).", "LAK ground state, with core levels and field gradients, in VASP, 2 runs (168 to 169 atoms): 664 to 914 s each on 16 vCPUs (AMD EPYC, Intel Xeon)."]}